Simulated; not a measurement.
{"formula": "BaCu(SeO3)2", "space_group": "P2_1/c", "property": "electronic permittivity and Born charges", "method": {"name": "HSE06 perturbation theory, with the ions held, on the structure from r²SCAN, in its magnetic order", "program": "dft", "known_error": "In our tests of HSE06 on 15 magnetic insulators, beside four in which it gave no value or didn't finish, the electronic permittivity was typically 6% from the measured one, and no crystal's mean error was much over 10%, except in two compounds of Eu, whose values were 20 and 51% too high."}, "notes": ["The indices and the reflectance, at normal incidence, hold well below the gap and above the vibrations, and the polarisability is by Clausius and Mossotti's relation. A single permittivity is a mean over directions, and the single index and the reflectance follow from the mean electronic permittivity. The principal indices are listed lowest first, and the birefringence is their spread.", "Tensors have x along a and y in the plane of a and b, and a Born tensor is that of the atom at its site's listed position, with a row for each direction of the field. An element's sites are numbered in the structure's order.", "The structure's stability wasn't tested in HSE06.", "The remaining notes are on the crystal's structure and ground state.", "A real form can lie above another if it is made at high pressure or temperature. DFT can also misrank two forms, as r²SCAN puts rutile above anatase, and hcp Co above bcc.", "r²SCAN binds monovalent Cu in oxides too weakly against divalent Cu and the metal, by about 0.1 eV for each Cu atom in our test against measurement. So it makes Cu₂O unstable against CuO and Cu, though the real one is stable.", "r²SCAN can choose the wrong magnetic order, or give one to a crystal that really has none."], "caution": "The crystal's structure or ground state is in some doubt; see the notes after the results.", "values": {"electronic_permittivity": 3.27, "refractive_index": 1.81, "principal_refractive_indices": [1.78, 1.816, 1.825], "birefringence": 0.045, "reflectance_below_the_gap": 0.083, "electronic_polarisability_Å3_per_formula_unit": 16.1, "electronic_permittivity_tensor": [[3.17, 0, 0.01], [0, 3.3, 0], [0.01, 0, 3.33]], "born_charges_e": [{"site": "Ba", "mean": 2.81, "tensor": [[3.0, -0.08, -0.15], [0.05, 2.72, -0.44], [-0.06, -0.19, 2.72]]}, {"site": "Cu", "mean": 2.12, "tensor": [[1.72, -0.34, -0.12], [-0.19, 2.16, -0.42], [-0.29, -0.1, 2.48]]}, {"site": "Se1", "mean": 2.42, "tensor": [[2.38, -0.52, 0.1], [-0.82, 1.79, -0.43], [0.12, 0.18, 3.09]]}, {"site": "Se2", "mean": 2.39, "tensor": [[2.65, -0.24, 0.32], [0.33, 2.97, 0.09], [0.39, 0.39, 1.55]]}, {"site": "O1", "mean": -1.76, "tensor": [[-1.57, 0.69, -0.33], [0.29, -2.09, 0.41], [-0.3, 0.76, -1.62]]}, {"site": "O2", "mean": -1.64, "tensor": [[-1.27, 0.47, -0.24], [0.49, -1.98, 1.04], [-0.08, 0.55, -1.67]]}, {"site": "O3", "mean": -1.62, "tensor": [[-1.56, 0.66, -0.4], [0.41, -2.1, 0.63], [-0.1, 0.14, -1.2]]}, {"site": "O4", "mean": -1.64, "tensor": [[-1.13, 0.03, 0], [0, -1.0, 0.43], [-0.08, -0.55, -2.79]]}, {"site": "O5", "mean": -1.54, "tensor": [[-2.27, 0.1, 0.45], [0.3, -1.43, -0.13], [-0.09, -0.11, -0.92]]}, {"site": "O6", "mean": -1.54, "tensor": [[-1.97, 0.48, 0.37], [-0.18, -1.04, 0.13], [0.51, -0.08, -1.63]]}]}, "structure": {"cell": {"a": 5.301, "b": 13.246, "c": 8.914, "beta": 89.95}, "sites": [["Ba", "4e", 0.2295, 0.201, 0.3089], ["Cu", "4e", 0.2265, 0.6332, 0.9011], ["Se", "4e", 0.2656, 0.6381, 0.5357], ["Se", "4e", 0.3118, 0.0091, 0.7096], ["O", "4e", 0.0849, 0.7294, 0.4515], ["O", "4e", 0.2055, 0.593, 0.1096], ["O", "4e", 0.2162, 0.1148, 0.6232], ["O", "4e", 0.2842, 0.6953, 0.7088], ["O", "4e", 0.3705, 0.5048, 0.8306], ["O", "4e", 0.4431, 0.1607, 0.0287]], "relaxed_in": "r²SCAN", "starting_structure": "a calculated one from the Materials Project"}, "ground_state": {"method": "r²SCAN", "program": "dft", "energy_above_hull_meV_per_atom": 6, "magnetic_order": "ferromagnetic", "kind_of_order_is_decided_in_this_method": false}, "notes_on_the_results": {"notes": ["The remaining notes are on the crystal's structure and ground state.", "The crystal lies 6 meV per atom above another structure of this formula, a measured one (COD 1529833) in space group C2/c.", "The magnetic order is undecided, since the lowest states are too close to rank with confidence.", "Without a U, the gap in r²SCAN of a compound with moments on an open d shell can be several times too narrow."]}, "run_times": {"this_property": ["HSE06 single point (40 atoms, 8 k-points, spin-polarised): 4.7 min on 16 vCPUs (Intel Xeon).", "HSE06 DFPT permittivity and Born charges with their ground state (40 atoms, 8 k-points, further k-points of its own for the field's response, spin-polarised): 29 min on 32 vCPUs (Intel Xeon).", "Together these used 17 vCPU-hours."]}}